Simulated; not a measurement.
{"formula": "KAg2SbS4", "space_group": "I-42m", "property": "Bader charges", "method": {"name": "r²SCAN+rVV10, with Bader's analysis of the density", "program": "our DFT code", "known_error": "In our tests on over 100 crystals, our DFT code's and VASP's mean charges of an element differed by 0.01 e in the median, and by about 0.3 e at most, in perchlorates, where our DFT code's match a calculation with all the electrons."}, "notes": ["A Bader charge is not an oxidation state: in a salt it's usually smaller, and in an alloy it also counts how the atoms share the space.", "Our own script averages the atoms' charges, and gives any maximum of the density on a bond between two like atoms of a non-metal or metalloid to those atoms.", "The values leave out spin–orbit coupling.", "The remaining notes are on the crystal's structure and ground state.", "r²SCAN+rVV10 puts Cu's and Ag's filled d levels too high, so such a compound's gap is typically 0.6 to 1.1 eV too narrow, and can close."], "values": {"mean_charges_e": {"K": 0.83, "Ag": 0.44, "Sb": 1.64, "S": -0.84}, "mean_basin_volumes_Å3": {"K": 20.3, "Ag": 22.7, "Sb": 18.2, "S": 28.2}}, "structure": {"cell": {"a": 6.865, "c": 8.349}, "sites": [["K", "2a", 0, 0, 0], ["Ag", "4d", 0, 0.5, 0.25], ["Sb", "2b", 0, 0, 0.5], ["S", "8i", 0.1996, 0.1996, 0.3409]], "relaxed_in": "r²SCAN+rVV10", "starting_structure": "a measured one from the Crystallography Open Database"}, "ground_state": {"method": "r²SCAN+rVV10", "program": "our DFT code", "energy_above_hull_meV_per_atom": 8, "magnetic_order": "none"}, "run_times": {"this_property": ["Our DFT code, r²SCAN+rVV10 single point with Bader charges (8 atoms, 192 k-points): 18 s on 4 vCPUs (AMD EPYC)."]}}